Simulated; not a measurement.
{"formula": "BaSb2As", "space_group": "C2/m", "property": "plasma frequency and Fermi velocity", "method": {"name": "r²SCAN+rVV10", "program": "The DFT code and BoltzTraP2 26.3.1", "known_error": "In our tests on 28 metals, its plasma frequencies missed the measured ones by 13% in the median and were mostly too high, most of all in the magnets Fe and FeSn, at 1.7 and 2.6 times the measured."}, "notes": ["BoltzTraP2 interpolated the bands from 585 irreducible k-points. The sums over the Fermi surface are at 300 K, without spin–orbit coupling. The plasma frequency is Drude's, unscreened. All electrons are taken to have one mean free path λ, which isn't calculated. Correlations that make electrons heavier are left out."], "values": {"plasma_frequency_eV": 1.78, "rms_fermi_velocity_1e5_m_per_s": 5.29, "resistivity_times_mean_free_path_1e-16_ohm_m2": 86.1, "lowest_plasma_frequency_eV": 0.97, "highest_plasma_frequency_eV": 2.48, "resistivity_times_mean_free_path_along_best_axis_1e-16_ohm_m2": 46.8, "resistivity_times_mean_free_path_along_worst_axis_1e-16_ohm_m2": 244}, "structure": {"cell": {"a": 10.749, "b": 8.363, "c": 6.325, "beta": 113.32}, "sites": [["Ba", "4i", 0.1731, 0, 0.3394], ["Sb", "8j", 0.127, 0.23, 0.8014], ["As", "4i", 0.4934, 0, 0.7988]], "relaxed_in": "r²SCAN+rVV10", "starting_structure": "a calculated one from the Open Quantum Materials Database"}, "ground_state": {"method": "r²SCAN+rVV10", "program": "dft", "energy_above_hull_meV_per_atom": 47, "magnetic_order": "none"}, "notes_on_the_results": {"notes": ["The plasma frequency is 2.48 eV along b, 1.56 at 2° from the normal to the bc plane and 0.97 at 2° from c, with a root mean square of 1.78. On their own k-mesh, these sums have 0.14 states per eV and atom at the Fermi level.", "The resistivity times λ is 46.8 × 10⁻¹⁶ Ω m² along b, 107 at 3° from the normal to the bc plane and 244 at 3° from c, with a harmonic mean of 86.1."]}, "run_times": {"this_property": ["r²SCAN+rVV10 single point with band energies, 5 runs (8 atoms, 175 k-points): from 11 s (bands at 226 k-points) to 24 s (bands at 585 k-points) on 16 vCPUs (AMD EPYC), summing to 81 s.", "BoltzTraP2, band interpolation and Boltzmann transport, 3 runs (8 atoms, 3 bands): from 2 s (89 irreducible k-points) to 5 s (585 irreducible k-points) on 4 vCPUs (AMD EPYC), summing to 9 s.", "Together these used 22 vCPU-minutes."]}}